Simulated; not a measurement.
{"formula": "Ce3Pd3Bi4", "space_group": "I-43d", "property": "sound speeds, the Debye temperature, and rough estimates of the thermal conductivity", "method": {"name": "Christoffel's equation for sound, starting from the crystal as relaxed in AM05", "program": "VASP 6.6.1", "run_in": "AM05", "by_quantity": ["Debye temperature, longitudinal speed of sound, transverse speed of sound: AM05, from the elastic constants"], "in_general": "The elastic constants, from strained cells in the ground state's own method, give the speeds and the Debye temperature. Cahill's model gives the conductivity of a glass, and Slack's formula a rough one for the crystal, with no scattering calculated and the anharmonicity guessed from Poisson's ratio. In our test on 51 measured crystals, with r²SCAN's elastic constants, Slack's was typically off by a factor of 2.6, either way. The ground state's own program gives the stresses. Our own scripts fit the elastic constants to them, and apply the published formulas."}, "values": {"longitudinal_sound_speed_of_a_polycrystal_in_km/s": 3.57, "shear_sound_speed_of_a_polycrystal_in_km/s": 1.9, "Debye_mean_of_the_sound_speeds_in_km/s": 2.12, "highest_sound_speed_in_any_direction_in_km/s": 3.59, "lowest_sound_speed_in_any_direction_in_km/s": 1.86, "acoustic_impedance_of_a_polycrystal_in_MRayl": 38.6, "Debye_temperature_from_the_elastic_constants_in_K": 218, "least_lattice_thermal_conductivity_at_300_K_by_Cahill's_model_in_W/(m_K)": 0.47, "lattice_thermal_conductivity_at_300_K_by_Slack's_formula_in_W/(m_K)": 2.1}, "structure": {"cell": {"a": 9.895}, "sites": [["Ce", "12a", 0.375, 0, 0.25], ["Pd", "12b", 0.875, 0, 0.25], ["Bi", "16c", 0.0864, 0.0864, 0.0864]], "relaxed_in": "AM05", "starting_structure": "a calculated one from the Materials Project"}, "notes_on_the_results": {"notes": ["Sound, from the elastic constants by VASP's AM05: in a polycrystal 3.57 km/s lengthwise and 1.90 in shear, from a bulk modulus of 86.0 GPa, a shear modulus of 39.0 GPa and a density of 10.80 g/cm³. Its acoustic impedance is 38.6 MRayl.", "The three waves' speeds in km/s are 3.54, 1.93 and 1.93 along a. Over all directions they range from 1.86 to 3.59.", "Debye temperature: 218 K, from a mean speed of 2.12 km/s, which is over the single crystal's directions and weights the slowest waves most.", "Cahill's model gives 0.47 W/(m K) at 300 K for the conductivity that its lattice would have as a glass, which is roughly the least that it could have.", "Slack's formula gives 2.1 W/(m K) at 300 K, for 20 atoms in the primitive cell and a Grüneisen parameter of 1.79, which is only guessed from Poisson's ratio, 0.30. No scattering of phonons was calculated."]}, "run_times": {"this_calculation": ["The learned potential PET-OMat, finite-difference Hessian to precondition DFT's relaxation, 2 runs (20 atoms): 13 to 14 s each on 4 vCPUs (AMD EPYC).", "VASP, AM05 relaxation in a fixed cell for the elastic constants, 2 runs (20 atoms, 7×7×7 k-mesh): 61 min (5 steps) and 85 min (4 steps) on 32 vCPUs (Intel Xeon).", "Together these used 78 vCPU-hours."]}}